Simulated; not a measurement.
{"formula": "KLi2As", "space_group": "Pmmn", "property": "lattice thermal conductivity", "of": {"temperature_K": 600}, "method": {"name": "the phonons' Boltzmann equation with three-phonon, four-phonon and isotope scattering, and wave-like tunnelling between branches, on forces from r²SCAN", "program": "The DFT code, phono3py 4.13 and FourPhonon 1.3, with our own scripts for the force constants", "known_error": "In our tests near 300 K, some in PBEsol, crystals that were too anharmonic for this method or had imaginary modes came out at 0.3 to 4 times the measured value."}, "notes": ["The crystal is taken as perfectly ordered, and any mixing of its elements on one kind of site, as in a solid solution, would usually lower the conductivity, and greatly if their masses differ widely.", "Wavevectors q are in the reciprocal axes of the conventional cell.", "The remaining notes are on the crystal's structure and ground state.", "The gap in r²SCAN is typically 20 to 30% too narrow, by our tests."], "caution": "Some of these results are doubtful; see the notes after them.", "structure": {"origin_choice": 2, "cell": {"a": 4.444, "b": 6.676, "c": 6.271}, "sites": [["K", "2a", 0.25, 0.25, 0.0989], ["Li", "4e", 0.25, 0.0546, 0.596], ["As", "2b", 0.25, 0.75, 0.3385]], "relaxed_in": "r²SCAN", "starting_structure": "a calculated one from the Materials Project"}, "values": {"conductivity_W_per_m_K": null}, "ground_state": {"method": "r²SCAN", "program": "dft", "energy_above_hull_meV_per_atom": 0, "magnetic_order": "none"}, "notes_on_the_results": {"notes": ["The conductivity isn't settled, since in displacements as large as thermal motion's at 600 K the cubic forces are 31.9% of the harmonic ones, and we trust force constants of the lattice at rest only up to 30%. Its phonons' widths are on average 6.6% of their frequencies. The fitted force constants give no imaginary phonon.", "The solution itself came to 1.23 W/(m K), as a mean over directions. That and the figures below may be far off, and count as no values. In our tests, crystals that were too anharmonic mostly came out at 0.4 to 0.9 times their measured conductivities, but CuI at 4 times. The force constants were fitted to the forces in 140 randomly displaced supercells, with Born charges found by perturbation theory with r²SCAN.", "By direction, the solution came to 1.89 W/(m K) along a, 1.11 along b and 0.70 along c.", "The heat capacity is 1.73 MJ/(m³ K). In displacements as large as classical thermal motion's, the cubic forces are 32% of the harmonic ones. The strongest bonds set that figure, which says little of a loosely held atom. Over all the modes, most of which carry little heat, the phonons' widths are on average 6.6% of their frequencies. Four-phonon collisions make 22% of the scattering of those that carry the heat.", "Half of the heat is carried by phonons below 53 cm⁻¹, and nine tenths below 135, in a spectrum that reaches 469 and whose widest gap runs from 162 to 202. Half is carried by free paths of over 6.0 nm, in modes that hold 1.7% of the heat capacity. Half is carried by phonons that are faster than 2.3 km/s, and half by those that live longer than 2.6 ps. These medians follow whichever modes still carry the heat, so more scattering can raise them. Those figures are of the mean over directions. In the worst one, half of the heat is carried by modes that hold 0.56% of the heat capacity, and the carriers' velocities have a median component that way of 1.5 km/s, and their lifetimes a median of 3.5 ps. In the best, those are 1.0%, 2.1 km/s and 2.5 ps.", "By frequency, in steps of 25 cm⁻¹ from zero, the shares of the heat are 17, 30, 20, 10, 10, 4, 1, 0, 1 and 2%, with 4% above 250. By branch, counted from the lowest at each wavevector, the first 6 carry 20, 25, 23, 2, 2 and 3%, and the other 18 together 25%.", "These are the 8 modes with the largest shares of the heat on this mesh of 1,485 wavevectors, each with its number of equivalent wavevectors, its frequency, speed and lifetime, and their joint share: branch 3 at q = (1/15, 0, 0), ×2, 28 cm⁻¹, 5.5 km/s, 21 ps, 3.2%; branch 3 at q = (1/15, 1/9, 0), ×4, 38 cm⁻¹, 5.1 km/s, 9.9 ps, 2.4%; branch 3 at q = (1/15, 1/9, 1/11), ×8, 40 cm⁻¹, 4.6 km/s, 5.8 ps, 2.0%; branch 2 at q = (1/15, 0, 0), ×2, 17 cm⁻¹, 3.4 km/s, 34 ps, 2.0%; branch 3 at q = (1/15, 0, 1/11), ×4, 30 cm⁻¹, 5.0 km/s, 8.6 ps, 1.9%; branch 2 at q = (0, 1/9, 0), ×2, 19 cm⁻¹, 3.4 km/s, 29 ps, 1.9%; branch 3 at q = (0, 0, 1/11), ×2, 18 cm⁻¹, 3.6 km/s, 24 ps, 1.5%; branch 2 at q = (1/15, 0, 1/11), ×4, 21 cm⁻¹, 3.1 km/s, 17 ps, 1.4%. The modes nearest Γ also stand for the longer waves that the mesh misses, so their shares, and those of the lowest frequencies, depend on the mesh. The four-phonon rates are sampled at random, so the lifetime and share of a mode that is scattered mostly that way can be far off.", "It would be 36% higher without four-phonon scattering, 1% higher with one isotope of each element, and 2% lower by relaxation times, which treat every collision as resisting the flow. Tunnelling between modes gives 13% of it, or 0.16 W/(m K), which is left out of the shares of the heat above. Our own correction for the longest sound waves, which phono3py's mesh samples poorly, gives 9% of the conductivity. In grains of 100 nm, whose walls scatter every phonon, it is 1.07 W/(m K), or 87% as much. That includes 0.16 W/(m K) of tunnelling, which was calculated again with the walls' scattering added to the modes' widths. Of the heat in those grains, tunnelling aside, half is carried below 59 cm⁻¹ and nine tenths below 143, and the lowest three branches carry 62%. With tunnelling, the conductivity within such a grain is 1.62 W/(m K) along a, 0.98 along b and 0.60 along c. Tunnelling isn't calculated again for the mean values without four-phonon scattering and with one isotope of each element, but is held at 0.16 W/(m K).", "By the fitted force constants, the lowest optical mode at Γ is 78 cm⁻¹, moving the atoms mostly along a, with 100% of its kinetic energy on K; and the lowest mode of the waves that double the cell, at q = (0, 0, 1/2), is 45 cm⁻¹, moving the atoms mostly along a, with 82% of its kinetic energy on As and 15% on Li. A mode can be low because its atoms are heavy, so these shares needn't show which atom is held most loosely.", "At 600 K its phonons are strongly damped. Heat then also shifts their frequencies, which is left out, and can change the value by a third or more.", "A separate calculation of its harmonic spectrum, by frozen waves, found no imaginary mode at its own wavevectors."]}, "run_times": {"this_property": ["Drawing of randomly displaced supercells: 1 s on 4 vCPUs (AMD EPYC).", "r²SCAN single point, 90 runs: from 7 s (40 atoms, 2×2×2 k-mesh) to 24 s (40 atoms, 3×3×3 k-mesh) on 16 vCPUs, summing to 16 min.", "r²SCAN single point, 54 runs: from 12 s (24 atoms, 16 k-points) to 22 s (40 atoms, 6 k-points) on 4 vCPUs (AMD EPYC), summing to 15 min.", "r²SCAN DFPT permittivity and Born charges with their ground state (8 atoms, 128 k-points, further k-points of its own for the field's response): 19 s on 16 vCPUs (AMD EPYC).", "phono3py and FourPhonon, phonon Boltzmann transport with three-phonon scattering and randomly sampled four-phonon processes, after a fit of force constants to given forces (8 atoms, 1,485 three-phonon q-points): 4.8 min on 16 vCPUs (Intel Xeon).", "Together these used 6.7 vCPU-hours."]}}